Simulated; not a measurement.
{"formula": "BaFeNiAs2", "space_group": "I-4m2", "property": "magnetic moments under pressure", "method": {"name": "r²SCAN, from cells of slightly less and more volume with the shape and atoms relaxed, at 0 K", "program": "dft", "known_error": "In our tests of r²SCAN on three strongly magnetic metals, the net moment's fall with pressure was within 12% of the measured one in two of them, but three times too small in YFe₂, and in 29 crystals whose d ln m/d ln V was 1 or more, another meta-GGA found no magnetic order in half, and typically differed by a factor of two in the rest."}, "notes": ["The remaining notes are on the crystal's structure and ground state.", "r²SCAN can give a metal moments that are too large, or that the real one lacks, and can choose the wrong order."], "values": {"log_moment_slope_with_log_volume": 0.51, "hydrostatic_bulk_modulus_GPa": 66.2}, "structure": {"cell": {"a": 4.053, "c": 12.54}, "sites": [["Ba", "2a", 0, 0, 0], ["Fe", "2c", 0, 0.5, 0.25], ["Ni", "2d", 0, 0.5, 0.75], ["As", "4e", 0, 0, 0.3486]], "relaxed_in": "r²SCAN", "starting_structure": "a calculated one from the Open Quantum Materials Database"}, "ground_state": {"method": "r²SCAN", "program": "dft", "energy_above_hull_meV_per_atom": 0, "magnetic_order": "antiferromagnetic"}, "notes_on_the_results": {"notes": ["With 2% less and more volume (steps of 0.02 in ln V), and the shape and atoms relaxed, in the same magnetic order, the pressure changes by +1.38 and −1.27 GPa, which is a bulk modulus of 66.2 GPa. Each 1% of volume changes a by 0.29% and c by 0.42%.", "The integral of the spin density's size, which is 0.65 μB per atom, changes by −1.03% when squeezed and by +0.99% when stretched, so d ln m/d ln V is 0.51."]}, "run_times": {"this_property": ["r²SCAN relaxation in a fixed cell, 6 runs (10 atoms, 480 k-points, spin-polarised): from 20 s (1 step) to 48 s (3 steps) on 16 vCPUs, summing to 3.3 min."]}}